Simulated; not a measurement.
{"formula": "In3SbS6", "space_group": "P2_1/m", "property": "Seebeck coefficient against doping and temperature", "of": {"carriers": "holes"}, "method": {"name": "Boltzmann equation at a constant relaxation time, on r²SCAN's bands with spin–orbit coupling and without rVV10", "program": "The DFT code and BoltzTraP2 26.3.1", "known_error": "In our only tests with gaps over 1 eV in r²SCAN, on three oxides and TiCoSb, whose gaps reach 2.2 eV, it fell short of all 14 measured coefficients, typically by a third. Our checks add no k-points between the lines that a note describes, so a value can occasionally be off by several times what they show, above all where many bands cross near an edge, as in a supercell."}, "notes": ["Each mass is that of one parabolic band with as many holes and the same conductivity or Seebeck coefficient.", "The values without an axis are for grains of all orientations side by side. In so low a symmetry the axes are the conductivity's principal ones, which are found anew at each doping and temperature.", "While one sign of carrier conducts, the coefficient depends on how the relaxation time changes with energy, and not on its length. The second set of values has scattering in proportion to the density of states, which in doped crystals missed measurements by more, nearly always falling short, and sometimes had the wrong sign.", "The highest power factor is sought among the dopings of 10¹⁷ to 10²¹ per cm³ that give the coefficient the carriers' own sign, and leave the Fermi level within 0.5 eV of the gap.", "Doping only moves the Fermi level in the static crystal's bands, which is crude at 10²¹ per cm³. Phonon drag and polarons are left out, and whether the crystal can be so doped or so heated isn't calculated.", "The remaining notes are on the crystal's structure and ground state.", "The gap in r²SCAN+rVV10 is typically 20 to 30% too narrow, by our tests."], "values": {"net_doping_per_cm3": [1e+18, 1e+19, 1e+20, 1e+21], "seebeck_coefficient_microvolt_per_K": {"300 K": [625, 426, 230, 70], "600 K": [705, 507, 310, 130], "900 K": [753, 555, 357, 168]}, "seebeck_coefficient_with_scattering_by_density_of_states_microvolt_per_K": {"300 K": [586, 388, 188, 24], "600 K": [655, 456, 259, 84], "900 K": [706, 507, 310, 128]}, "seebeck_coefficient_by_axis_microvolt_per_K": {"best conducting": {"300 K": [603, 405, 257, 86], "600 K": [727, 528, 331, 141], "900 K": [762, 564, 366, 170]}, "second": {"300 K": [651, 453, 208, 49], "600 K": [682, 484, 287, 115], "900 K": [738, 540, 343, 162]}, "third": {"300 K": [618, 419, 220, 51], "600 K": [690, 492, 295, 118], "900 K": [751, 553, 356, 176]}}, "conductivity_over_relaxation_time_1e18_per_ohm_m_s": {"300 K": [0.013, 0.13, 1.3, 10], "600 K": [0.011, 0.11, 1.0, 8.7], "900 K": [0.0087, 0.087, 0.86, 7.5]}, "conductivity_over_relaxation_time_by_axis_1e18_per_ohm_m_s": {"best conducting": {"300 K": [0.016, 0.16, 1.6, 16], "600 K": [0.015, 0.15, 1.5, 14], "900 K": [0.014, 0.14, 1.4, 12]}, "second": {"300 K": [0.015, 0.16, 1.5, 8.8], "600 K": [0.011, 0.11, 1.0, 7.5], "900 K": [0.008, 0.08, 0.78, 6.5]}, "third": {"300 K": [0.0079, 0.079, 0.79, 4.8], "600 K": [0.0058, 0.057, 0.56, 4.1], "900 K": [0.0045, 0.045, 0.44, 3.7]}}, "undoped_seebeck_coefficient_microvolt_per_K": {"900 K": -608}, "undoped_seebeck_coefficient_with_scattering_by_density_of_states_microvolt_per_K": {"900 K": -795}, "undoped_seebeck_coefficient_by_axis_microvolt_per_K": {"best conducting": {"900 K": -674}, "second": {"900 K": -369}, "third": {"900 K": -659}}, "undoped_conductivity_over_relaxation_time_1e18_per_ohm_m_s": {"900 K": 0.00015}, "undoped_conductivity_over_relaxation_time_by_axis_1e18_per_ohm_m_s": {"best conducting": {"900 K": 0.00028}, "second": {"900 K": 9.4e-05}, "third": {"900 K": 8.9e-05}}, "undoped_carriers_of_each_sign_per_cm3": {"900 K": 4200000000000000.0}, "fermi_level_below_the_valence_band_top_eV": {"300 K": [-0.13, -0.07, 0.0, 0.11], "600 K": [-0.31, -0.19, -0.07, 0.08], "900 K": [-0.52, -0.34, -0.16, 0.05]}, "conductivity_mass_in_electron_masses": {"300 K": [2.1, 2.1, 2.1, 2.8], "600 K": [2.6, 2.7, 2.7, 3.3], "900 K": [3.2, 3.2, 3.3, 3.7]}, "seebeck_mass_in_electron_masses": {"300 K": [2.8, 2.8, 2.7, 2.4], "600 K": [2.6, 2.6, 2.6, 2.5], "900 K": [2.5, 2.5, 2.5, 2.4]}, "highest_power_factor_over_relaxation_time_1e10_W_per_m_K2_s": {"300 K": 7.9, "600 K": 15, "900 K": 21}, "doping_at_that_power_factor_per_cm3": {"300 K": 2e+20, "600 K": 6e+20, "900 K": 9e+20}, "seebeck_coefficient_at_that_power_factor_microvolt_per_K": {"300 K": 162, "600 K": 168, "900 K": 174}, "gap_of_these_bands_eV": 1.84}, "structure": {"cell": {"a": 10.661, "b": 3.86, "c": 12.474, "beta": 116.49}, "sites": [["In", "2e", 0.0292, 0.25, 0.1329], ["In", "2e", 0.2212, 0.25, 0.7125], ["In", "2e", 0.6216, 0.25, 0.4696], ["Sb", "2e", 0.4109, 0.25, 0.0915], ["S", "2e", 0.0138, 0.25, 0.7531], ["S", "2e", 0.3505, 0.25, 0.3913], ["S", "2e", 0.475, 0.25, 0.7447], ["S", "2e", 0.6463, 0.25, 0.0896], ["S", "2e", 0.8345, 0.25, 0.4341], ["S", "2e", 0.8371, 0.25, 0.9185]], "relaxed_in": "r²SCAN+rVV10", "starting_structure": "a calculated one from the Alexandria database"}, "ground_state": {"method": "r²SCAN+rVV10", "program": "dft", "energy_above_hull_meV_per_atom": 32, "magnetic_order": "none"}, "notes_on_the_results": {"notes": ["The bands have a gap of 1.84 eV, against a gap of 1.87 eV without spin–orbit coupling.", "Within 0.3 eV of their top, the valence bands have maxima at Γ (one valley) and at a point near k = (0, 0.17, 0) (2 valleys, 0.17 eV lower). Here k is in the reciprocal axes of the conventional cell. Valleys with a barrier of under 15 meV between them count as one. Where two bands cross, the interpolation can make the crossing look like a valley.", "The sums count the calculated bands' states within 1.2 eV of the band edges, with BoltzTraP2's limit on the Fermi function's argument (fd._FD_XMAX) set to 60. For the second set, our script finds the mean squared velocity at each energy in bins of 0.005 meV, on up to eight randomly shifted k-meshes.", "BoltzTraP2 interpolated the bands from 2,863 k-points that symmetry leaves distinct, and misses further points near the edges by about 1 meV. The crystal's lattice planes lie up to 11.2 Å apart, so each k-point near a band edge was put on a line of 16 across the zone, at right angles to those planes. As a check, the sums were repeated with lines of half as many, and with a Fourier series that is smoother from one line to the next, each time with other random shifts. That changes the given tables of Seebeck coefficients and conductivities by 1% or less, with a coefficient's size taken as at least 86 μV/K and at most 500.", "The undoped values hang on the gap, and the coefficient above all on the assumption that electrons and holes have the same relaxation time. At 900 K they hold only for a perfect crystal, since a real one's defects can outnumber so few carriers. At 300 and 600 K so few carriers cross the gap that they aren't given."]}, "run_times": {"this_property": ["r²SCAN single point (20 atoms, 18 k-points): 9 s on 4 vCPUs (AMD EPYC).", "r²SCAN single point (20 atoms, 84 k-points): 9 s on 16 vCPUs (AMD EPYC).", "r²SCAN single point with band energies, 4 runs (20 atoms, 18 k-points): from 6 s (bands at 20 k-points) to 13 s (bands at 72 k-points) on 16 vCPUs (AMD EPYC), summing to 39 s.", "r²SCAN+SOC single point with band energies, 4 runs (20 atoms, 18 k-points): from 27 s (bands at 28 k-points) to 84 s (bands at 159 k-points) on 16 vCPUs (AMD EPYC), summing to 4.2 min.", "r²SCAN+SOC single point with band energies, 12 runs (20 atoms, 18 k-points): from 2.0 min to 9.1 min (both of those: bands at 207 k-points) on 16 vCPUs (Intel Xeon), summing to 52 min.", "BoltzTraP2, band interpolation and Boltzmann transport, 3 runs (20 atoms, 19 bands): from 36 s (1,443 irreducible k-points) to 76 s (2,863 irreducible k-points) on 4 vCPUs (AMD EPYC), summing to 2.8 min.", "BoltzTraP2, band interpolation and search for valleys (20 atoms, 19 bands, 381 irreducible k-points): 2 s on 4 vCPUs (Intel Xeon).", "Together these used 15 vCPU-hours."]}}